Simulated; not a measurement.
{"formula": "K4Na2AsP", "space_group": "P-6m2", "property": "Bader charges", "method": {"name": "r²SCAN+rVV10, with Bader's analysis of the density", "program": "our DFT code", "known_error": "In our tests on over 100 crystals, our DFT code's and VASP's mean charges of an element differed by 0.01 e in the median, and by about 0.3 e at most, in perchlorates, where our DFT code's match a calculation with all the electrons."}, "notes": ["A Bader charge is not an oxidation state: in a salt it's usually smaller, and in an alloy it also counts how the atoms share the space.", "Our own script averages the atoms' charges, and gives any maximum of the density on a bond between two like atoms of a non-metal or metalloid to those atoms."], "caution": "The crystal's structure or ground state is in some doubt; see the notes after the results.", "values": {"mean_charges_e": {"K": 0.7, "Na": 0.75, "As": -2.14, "P": -2.15}, "mean_basin_volumes_Å3": {"K": 24.4, "Na": 13.3, "As": 62.0, "P": 59.3}}, "structure": {"cell": {"a": 5.241, "c": 10.325}, "sites": [["K", "2g", 0, 0, 0.3378], ["K", "2h", "1/3", "2/3", 0.1674], ["Na", "1e", "2/3", "1/3", 0], ["Na", "1f", "2/3", "1/3", 0.5], ["As", "1a", 0, 0, 0], ["P", "1d", "1/3", "2/3", 0.5]], "relaxed_in": "r²SCAN+rVV10", "starting_structure": "a calculated one from the Open Quantum Materials Database"}, "ground_state": {"method": "r²SCAN+rVV10", "program": "our DFT code", "energy_above_hull_meV_per_atom": 1, "magnetic_order": "none"}, "notes_on_the_results": {"notes": ["The remaining notes are on the crystal's structure and ground state.", "At its size, the gap in r²SCAN+rVV10 is typically 20 to 40% too narrow, by our tests, and can be under half the real one."]}, "run_times": {"this_property": ["Our DFT code, r²SCAN+rVV10 single point with Bader charges (8 atoms, 196 k-points): 28 s on 4 vCPUs (Intel Xeon)."]}}